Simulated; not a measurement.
{"formula": "Nd2Co12P7", "space_group": "P-6", "property": "electric field gradients and quadrupole couplings", "method": {"name": "r²SCAN", "program": "our DFT code", "known_error": "In our tests on 74 crystals, none a known magnet or with a U, 83 quadrupole couplings lay typically 10% from the measured ones, but small ones can be far off, and in four salts with nearly degenerate d orbitals Fe's Mössbauer splittings were mostly 1.6 to 3 times too large."}, "notes": ["The gradients are for atoms at rest. Vzz is the tensor's principal value of largest size. A coupling is the size of eQVzz/h, for the isotope's tabulated quadrupole moment Q (Stone, IAEA, INDC(NDS)-0833, 2021). A site's number counts its element's sites in the structure's order.", "The gradients are those of the magnetic state, whose order, uneven filling of the orbitals or slight distortion can give a site a gradient or an asymmetry that the structure's symmetry forbids. Where it makes a site's atoms differ, the largest is given. An NQR line leaves out the hyperfine field of that order, which would split it.", "In our tests on five metals of lanthanides with 4f in the core, each relaxed in both codes, our DFT code's and VASP's gradients at atoms other than the lanthanide and Pt differed by up to a quarter, and small ones and their asymmetries by more.", "Any hyperfine field from the 4f moments of Nd is left out.", "The remaining notes are on the crystal's structure and ground state.", "Nd is calculated as trivalent, with its 4f electrons held in the core, so their moment and levels are left out. Its PAW file is pslibrary's, regenerated with an added f projector that was set by agreement with VASP.", "r²SCAN can give a metal moments that are too large, or that the real one lacks, and can choose the wrong order."], "caution": "Some of these results are doubtful; see the notes after them.", "structure": {"cell": {"a": 8.977, "c": 3.686}, "sites": [["Nd", "1a", 0, 0, 0], ["Nd", "1d", "1/3", "2/3", 0.5], ["Co", "3j", 0.0917, 0.3919, 0], ["Co", "3j", 0.3954, 0.2137, 0], ["Co", "3k", 0.0482, 0.762, 0.5], ["Co", "3k", 0.551, 0.1255, 0.5], ["P", "1e", "2/3", "1/3", 0], ["P", "3j", 0.0742, 0.6366, 0], ["P", "3k", 0.2683, 0.0416, 0.5]], "relaxed_in": "r²SCAN", "starting_structure": "a calculated one from the Materials Project"}, "values": {"sites": {"Nd1": {"Vzz_1e21_V_per_m2": null}, "Nd2": {"Vzz_1e21_V_per_m2": null}, "Co1": {"Vzz_1e21_V_per_m2": -3.21, "asymmetry": 0.26, "Vzz_axis": "at right angles to c", "isotope": "59Co", "quadrupole_coupling_size_MHz": 32.6, "highest_NQR_line_MHz": 6.94}, "Co2": {"Vzz_1e21_V_per_m2": -2.24, "asymmetry": 0.56, "Vzz_axis": "at right angles to c (towards a neighbouring P)", "isotope": "59Co", "quadrupole_coupling_size_MHz": 22.8, "highest_NQR_line_MHz": 4.72}, "Co3": {"Vzz_1e21_V_per_m2": -2.52, "asymmetry": 0.98, "isotope": "59Co", "quadrupole_coupling_size_MHz": 25.6, "highest_NQR_line_MHz": 4.92}, "Co4": {"Vzz_1e21_V_per_m2": -4.85, "asymmetry": 0.71, "Vzz_axis": "at right angles to c (towards a neighbouring P)", "isotope": "59Co", "quadrupole_coupling_size_MHz": 49.3, "highest_NQR_line_MHz": 9.99}, "P1": {"Vzz_1e21_V_per_m2": 4.8, "asymmetry": 0.0}, "P2": {"Vzz_1e21_V_per_m2": -2.62, "asymmetry": 0.48}, "P3": {"Vzz_1e21_V_per_m2": 0.98, "asymmetry": 0.4}}}, "ground_state": {"method": "r²SCAN", "program": "our DFT code", "energy_above_hull_meV_per_atom": 0, "magnetic_order_without_4f_moments": "ferromagnetic"}, "notes_on_the_results": {"notes": ["In 10²¹ V/m², Vzz comes out as +0.36 (asymmetry 0.00) at Nd1 and −1.9 (asymmetry 0.00) at Nd2. That isn't given as a value, since the 4f electrons are frozen as a round shell, which leaves out their own gradient.", "By Löwdin's projections, Co1's d orbitals hold 7.95 electrons, and dxy + dx²−y² − (dxz + dyz)/2 − dz² is −0.04, with z along the axis of Vzz; Co3's d orbitals hold 8.00 electrons, and dxy + dx²−y² − (dxz + dyz)/2 − dz² is −0.11, with z along the axis of Vzz; Co4's d orbitals hold 7.87 electrons, and dxy + dx²−y² − (dxz + dyz)/2 − dz² is −0.08, with z along the axis of Vzz. These counts move charge from anions to cations, so they compare only between sites with like neighbours, and to about 0.03 electron. A positive imbalance makes Vzz more positive, but uneven p orbitals, which aren't counted, often outweigh it.", "At P1, P2 and P3, a coarser mesh of k-points may change the gradient by up to a quarter, or by 0.04 × 10²¹ V/m² where it is small.", "Where the asymmetry is near 1, Vzz's sign and axis say little."]}, "run_times": {"this_property": ["Our DFT code, r²SCAN single point with electric field gradients, 2 runs (21 atoms, spin-polarised): 2.2 min (504 k-points) and 3.0 min (833 k-points) on 16 vCPUs (AMD EPYC).", "Our DFT code, r²SCAN single point (21 atoms, 504 k-points, spin-polarised): 4.2 min on 16 vCPUs (AMD EPYC).", "Together these used 2.5 vCPU-hours."]}}